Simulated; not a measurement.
{"formula": "CrTi4Se8", "space_group": "C2/m", "property": "Bader charges", "method": {"name": "r²SCAN, with Bader's analysis of the density", "program": "our DFT code", "known_error": "In our tests on over 100 crystals, our DFT code's and VASP's mean charges of an element differed by 0.01 e in the median, and by about 0.3 e at most, in perchlorates, where our DFT code's match a calculation with all the electrons."}, "notes": ["Sites are numbered by element in the order of the structure's list, and are given only where an element's atoms differ by 0.05 e or more.", "A Bader charge is not an oxidation state: in a salt it's usually smaller, and in an alloy it also counts how the atoms share the space.", "Our own script averages the atoms' charges, and gives any maximum of the density on a bond between two like atoms of a non-metal or metalloid to those atoms.", "Electrons between the atoms, as in an electride, count as an atom's unless the density has a maximum there.", "The remaining notes are on the crystal's structure and ground state.", "Without a U, r²SCAN can turn an insulating sulfide or selenide with moments into a metal, as r²SCAN did GaV₄S₈ in our tests, though most such metals had no gap in HSE06 either.", "r²SCAN can give a metal moments that are too large, or that the real one lacks, and can choose the wrong order."], "values": {"mean_charges_e": {"Cr": 1.15, "Ti": 1.66, "Se": -0.97}, "charges_of_unlike_sites_e": {"Se1": -1.0, "Se2": -0.91, "Se3": -0.99}, "mean_basin_volumes_Å3": {"Cr": 11.4, "Ti": 9.8, "Se": 27.9}}, "structure": {"cell": {"a": 12.306, "b": 7.182, "c": 8.668, "beta": 134.38}, "sites": [["Cr", "2a", 0, 0, 0], ["Ti", "4h", 0, 0.2624, 0.5], ["Ti", "4i", 0.2586, 0, 0.0067], ["Se", "4i", 0.0343, 0, 0.3303], ["Se", "4i", 0.4573, 0, 0.6679], ["Se", "8j", 0.2098, 0.2485, 0.1702]], "relaxed_in": "r²SCAN", "starting_structure": "a calculated one from the Open Quantum Materials Database"}, "ground_state": {"method": "r²SCAN", "program": "our DFT code", "energy_above_hull_meV_per_atom": 0, "magnetic_order": "antiferromagnetic"}, "run_times": {"this_property": ["Our DFT code, r²SCAN single point with Bader charges (26 atoms, 180 k-points, spin-polarised): 81 s on 16 vCPUs (AMD EPYC)."]}}